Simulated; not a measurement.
{"formula": "PrB6", "space_group": "Pm-3m", "property": "relaxed structure and ground state", "method": {"name": "AM05", "program": "VASP 6.6.1", "in_general": "The crystal is relaxed with density functional theory in VASP, a plane-wave PAW code, using AM05, a GGA functional, with spin. DFT starts from a learned potential's guess (PET-MAD or PET-OMat) where that lies near the starting structure, and from the starting structure too where the guess goes far. A few collinear magnetic orders are tried wherever a moment survives, and the relaxation keeps the starting symmetry unless such an order lowers it. All this is at 0 K, for perfectly ordered crystals, without zero-point energy, spin–orbit coupling, a Hubbard U or long-range dispersion forces. VASP gives the energies, forces and stresses, and our own optimiser moves the atoms and the cell, with the stress corrected for the finite cutoff.", "caveats": ["Holding 4f in the core can leave false steps in formation energy against La and Lu, which keep it in the valence. We haven't measured them in AM05. A frozen 4f shell overstates the lanthanides' contraction. In our r²SCAN tests against measured cells, insulators' volumes were typically 2% too large with Pr or Nd and 1 to 2% too small with Dy to Tm, against 0.5% too large with Y, La or Lu.", "Our PAW files hold the 4f electrons of Pr in the core, as those of a trivalent ion, so its 4f moments and levels are left out unless a method treats that shell by name."]}, "notes": ["Pr is calculated as trivalent, with its 4f electrons held in the core, so their moment and levels are left out.", "Holding 4f in the core can leave false steps in formation energy against La and Lu, which keep it in the valence. We haven't measured them in AM05. A frozen 4f shell overstates the lanthanides' contraction. In our r²SCAN tests against measured cells, insulators' volumes were typically 2% too large with Pr or Nd and 1 to 2% too small with Dy to Tm, against 0.5% too large with Y, La or Lu."], "values": {"volume_Å3_per_atom": 9.98, "density_g_per_cm3": 4.89, "formation_energy_eV_per_atom": -0.476, "band_gap_eV": 0.0, "magnetic_order_without_4f_moments": "none"}, "structure": {"cell": {"a": 4.119}, "sites": [["Pr", "1a", 0, 0, 0], ["B", "6f", 0.1998, 0.5, 0.5]], "relaxed_in": "AM05", "starting_structure": "a measured one from the Crystallography Open Database", "before_relaxation": {"space_group": "Pm-3m", "cell": {"a": 4.121}, "sites": [["Pr", "1a", 0, 0, 0], ["B", "6f", 0.207, 0.5, 0.5]]}}, "measured": ["Measured at an unlisted temperature: a = 4.121 Å (Wyckoff, The Structure of Crystals, supplement to the second edition, 1935; COD 5910067). Cells that old were often given in kX units, and so may be 0.2% too short. The relaxed volume is 0.1% smaller. In the measured cell, the relaxed fractional coordinates put every atom within 0.03 Å of its measured place."], "notes_on_the_results": {"notes": ["Relaxed PrB₆: space group Pm-3m, 7 atoms in the primitive cell, 9.98 Å³ per atom, 4.89 g/cm³", "Neighbours: Pr has 24 B at 3.03 Å. B has 5 B (1 at 1.65 and 4 at 1.75 Å) and 4 Pr at 3.03 Å.", "Formation energy: −0.476 eV per atom, from double hcp Pr (space group P6_3/mmc) and α-rhombohedral B (space group R-3m).", "Magnetism: no moments survive from a start with parallel spins. Pr's 4f moment is left out, since its 4f electrons are held in the core.", "Band gap (AM05): none, so it is a metal. The density of states at the Fermi level, averaged over about 0.1 eV, is 0.11 per eV per atom."]}, "run_times": {"this_calculation": ["VASP, AM05 single point, 2 runs (7 atoms): 8 s (5×5×5 k-mesh, spin-polarised, light settings) and 12 s (686 k-points) on 16 vCPUs.", "The learned potential PET-OMat, finite-difference Hessian to precondition DFT's relaxation (7 atoms): 9 s on 4 vCPUs (AMD EPYC).", "VASP, AM05 relaxation (7 atoms, 7×7×7 k-mesh, 3 steps): 24 s on 16 vCPUs (AMD EPYC).", "VASP, AM05 single point with band energies (7 atoms, 686 k-points, bands at 78 k-points): 19 s on 16 vCPUs (AMD EPYC).", "Together these used 17 vCPU-minutes."]}}